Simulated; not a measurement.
{"formula": "NaCaRhH6", "space_group": "F-43m", "property": "Bader charges", "method": {"name": "r²SCAN, with Bader's analysis of the density", "program": "our DFT code", "known_error": "In our tests on over 100 crystals, our DFT code's and VASP's mean charges of an element differed by 0.01 e in the median, and by about 0.3 e at most, in perchlorates, where our DFT code's match a calculation with all the electrons."}, "notes": ["A Bader charge is not an oxidation state: in a salt it's usually smaller, and in an alloy it also counts how the atoms share the space.", "Our own script averages the atoms' charges, and gives any maximum of the density on a bond between two like atoms of a non-metal or metalloid to those atoms.", "The remaining notes are on the crystal's structure and ground state.", "The gap in r²SCAN is typically 20 to 30% too narrow, by our tests."], "structure": {"cell": {"a": 7.16}, "sites": [["Na", "4a", 0, 0, 0], ["Ca", "4b", 0.5, 0.5, 0.5], ["Rh", "4c", 0.25, 0.25, 0.25], ["H", "24g", 0.0193, 0.25, 0.25]], "relaxed_in": "r²SCAN", "starting_structure": "a calculated one, made by putting other elements into a structure from the Materials Project or the Crystallography Open Database and relaxing it with the learned potential PET-OMat"}, "values": {"mean_charges_e": {"Na": 0.85, "Ca": 1.55, "Rh": 0.0, "H": -0.4}, "mean_basin_volumes_Å3": {"Na": 8.7, "Ca": 13.4, "Rh": 17.3, "H": 8.7}}, "ground_state": {"method": "r²SCAN", "program": "our DFT code", "energy_above_hull_meV_per_atom": 0, "magnetic_order": "none"}, "run_times": {"this_property": ["Our DFT code, r²SCAN single point with Bader charges (9 atoms, 432 k-points): 10 s on 4 vCPUs (Intel Xeon)."]}}